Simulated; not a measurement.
{"material": "Pm-3n Nb₃Pt(100) on C2/m NbSb₂(20-1)", "family": "joints between two conductors", "design": {"substrate": "NbSb2", "film": "Nb3Pt", "fit": 1}, "method": "One abrupt interface between two stoichiometric slabs in vacuum, at 0 K, with the film strained to the substrate. Indices are on the axes of each space group's standard setting. Each crystal was relaxed beforehand in r²SCAN+rVV10 in VASP. The learned potential PET-MAD ranked its faces and endings, and with D3 chose the arrangement, and but for magnetic metals and some other magnets set the film's thinning and inner displacements and each slab's far face, which DFT holds as they are. r²SCAN+rVV10 in our DFT code (PAW, 480 eV, dipole correction) relaxed up to 6 Å on each side of the interface, and the same atoms of each slab alone, for up to three pairs of endings. The values are those of the pair with the highest work of separation less the cost of its two cuts, which is the potential's less what the bare slabs gain in DFT.", "check_against_measurements": {"summary": "The works were compared with published values for 30 pairs. The 6 pairs of solid elements, whose values rest on estimated surface energies, were 0.27 J/m² off (root mean square), but the 24 of a metal on a carbide, nitride or boride, mostly measured as liquid drops and then raised by 28% (the median by which the solid metals' calculated surface energies exceed their liquids' measured surface tensions), were 1.3 J/m² too high on average, and their differences hardly beat predicting none (1.15 against 1.26 J/m²). The work functions of 41 faces, nearly all of elements, were 0.31 eV off, and 0.11 eV too low on average. Works between other compounds, and the distance, are unchecked. About a fifth of the library was added after this comparison: most of its magnets, ordered alloys and semimetals, every crystal of over 24 atoms, and those with Pr, Nd or a noble gas.", "properties": {"work of separation": {"bar": "missed, with an error in a change of 1.18 J/m², against a bar of 0.45 and 1.44 for predicting no change", "least_change_taken_as_resolved": "1.45 J/m²"}, "contact potential": {"bar": "missed, with an error in a change of 0.41 eV, against a bar of 0.30 and 0.82 for predicting no change", "least_change_taken_as_resolved": "0.45 eV"}}}, "warnings": ["Nothing tests how far the two crystals would react in time, or whether this interface could be grown. Other faces, endings or oxygen contents can give very different values."], "caution": "Some of these results are doubtful; see the notes after them.", "substrate": {"formula": "NbSb2", "space_group": "C2/m", "lattice_lengths_A": [10.262, 3.658, 8.371], "face": "(20-1)", "cells_in_the_ending": 1, "outer_planes_before_relaxing": "Sb, Sb at 0.3 Å, Nb at 1.0 Å, Nb at 2.1 Å", "on_the_relaxed_bare_face": "each element's outermost atom lies at a depth of 0.0 Å for Sb and 1.0 Å for Nb", "bare_work_function_eV": 4.83}, "film": {"formula": "Nb3Pt", "space_group": "Pm-3n", "lattice_lengths_A": [5.159, 5.159, 5.159], "face": "(100)", "cells_in_the_ending": 1, "outer_planes_before_relaxing": "Nb₂Pt, Nb at 1.3 Å, Nb₂Pt at 2.6 Å", "on_the_relaxed_bare_face": "each element's outermost atom lies at a depth of 0.0 Å for Nb and 0.1 Å for Pt", "note": "The lattice lengths are the unstrained crystal's, and the bare levels the strained film's.", "bare_work_function_eV": 4.44}, "fit": "4 cells of Nb₃Pt(100) on 4 of NbSb₂(20-1), with [011] along [010], in 106.9 Å² and 152 atoms; the film is strained by +0.3% and +0.1% in the plane and +0.0% along its normal", "values": {"work_of_separation_J_per_m2": 2.87, "shortest_distance_across_A": 2.7, "contact_potential_eV": -0.39}, "standard_errors": {"work_of_separation_J_per_m2": 0.03, "contact_potential_eV": 0.29, "shortest_distance_across_A": 0.02}, "definitions": {"work_of_separation_J_per_m2": "The energy to part the interface into two relaxed slabs, with the film still strained.", "shortest_distance_across_A": "The shortest distance between an atom of the substrate and one of the film.", "contact_potential_eV": "The film's work function less the substrate's, on the bare faces that join.", "standard_errors": "Rough allowances for tied endings, a field in a slab, charge in r²SCAN's bands or a semimetal's gap on the k-mesh. They aren't statistical, and leave out the method's own error."}, "search": ["the learned potential PET-MAD, with D3's dispersion, relaxed 32 placings of 2 pairs of endings, and has a work of separation of 3.22 J/m² for this one", "NbSb₂ ends, before relaxing and in one cell of its face, in Sb, Sb at 0.3 Å, Nb at 1.0 Å, Nb at 2.1 Å", "Nb₃Pt ends, before relaxing and in one cell of its face, in Nb₂Pt, Nb at 1.3 Å, Nb₂Pt at 2.6 Å"], "other_endings": ["in the same DFT with Nb₃Pt ending in Nb, Nb₂Pt at 1.3 Å, Nb at 2.6 Å, which ranks 0.05 J/m² behind: contact potential −0.96 eV and work of separation 2.81 J/m², with a bare work function of 3.87 eV for Nb₃Pt and Nb–Sb nearest across (its joined cell's furthest atom, of Sb, moved 0.64 Å)", "another pair of endings ties with the first, in this ranking or in the potential's alone, so its values could have come first"], "bonding": "shortest distance across 2.70 Å (Nb–Sb, the film's atom first); contacts within 1.17 times their covalent radii and 0.7 Å of both atoms' shortest: Nb–Sb 19.6 per nm² at 2.70–3.42 Å, Pt–Sb 6.5 per nm² at 2.78–3.17 Å, Nb–Nb 3.7 per nm² at 3.01–3.39 Å, Pt–Nb 1.9 per nm² at 3.22–3.24 Å", "structure": {"cell_A": [[-7.316, 0.0, 0.0], [0.0, -14.609, 0.0], [0.0, 0.0, 40.32]], "symbols": "Sb Sb Nb Nb Sb Sb Sb Sb Nb Nb Sb Sb Sb Sb Nb Nb Sb Sb Sb Sb Nb Nb Sb Sb Sb Sb Nb Nb Sb Sb Sb Sb Nb Nb Sb Sb Sb Sb Nb Nb Sb Sb Sb Sb Nb Nb Sb Sb Sb Sb Nb Nb Sb Sb Sb Sb Nb Nb Sb Sb Sb Sb Nb Nb Sb Sb Sb Sb Nb Nb Sb Sb Nb Nb Nb Pt Nb Nb Nb Pt Nb Nb Nb Pt Nb Nb Nb Pt Nb Nb Nb Pt Nb Nb Nb Pt Nb Nb Nb Pt Nb Nb Nb Pt Nb Nb Nb Pt Nb Nb Nb Pt Nb Nb Nb Pt Nb Nb Nb Pt Nb Nb Nb Pt Nb Nb Nb Pt Nb Nb Nb Pt Nb Nb Nb Pt Nb Nb Nb Pt Nb Nb Nb Pt Nb Nb Nb Pt Nb Nb Nb Pt", "substrate_atoms": 72, "positions_from_the_learned_potential_A": [[-5.49, -0.78, 6.9], [-5.49, -4.89, 7.15], [-3.67, -2.78, 7.97], [-5.49, -7.18, 9.07], [-3.66, -5.09, 9.62], [-5.49, -1.94, 10.0], [-3.66, -0.05, 11.98], [-3.66, -4.21, 12.3], [-5.49, -2.12, 12.93], [-3.66, -6.5, 14.09], [-5.49, -4.41, 14.72], [-3.66, -1.27, 15.04], [-3.65, -6.65, 17.04], [-5.44, -3.56, 17.34], [-3.6, -1.48, 17.95], [-5.55, -5.83, 19.18], [-3.78, -3.78, 20.09], [-5.54, -0.85, 19.8], [-1.83, -0.78, 6.9], [-1.83, -4.89, 7.15], [-0.01, -2.78, 7.97], [-1.83, -7.18, 9.07], [-0.01, -5.09, 9.62], [-1.83, -1.94, 10.0], [-7.32, -0.05, 11.98], [-7.32, -4.21, 12.3], [-1.83, -2.12, 12.93], [-7.32, -6.5, 14.09], [-1.83, -4.41, 14.72], [-7.32, -1.27, 15.04], [-0.04, -6.65, 17.05], [-1.9, -3.61, 17.39], [-0.06, -1.52, 17.87], [-1.86, -5.79, 19.24], [-0.01, -3.61, 19.77], [-1.7, -0.55, 20.19], [-3.66, -8.09, 6.9], [-3.66, -12.2, 7.15], [-1.84, -10.09, 7.97], [-3.66, -14.48, 9.07], [-1.84, -12.4, 9.62], [-3.66, -9.25, 10.0], [-1.83, -7.35, 11.98], [-1.83, -11.51, 12.3], [-3.66, -9.43, 12.93], [-1.83, -13.8, 14.09], [-3.66, -11.72, 14.72], [-1.83, -8.57, 15.04], [-1.81, -13.99, 17.03], [-3.75, -10.85, 17.43], [-1.8, -8.77, 17.95], [-3.68, -13.25, 19.14], [-1.79, -11.22, 19.68], [-3.66, -7.9, 19.9], [-0.01, -8.09, 6.9], [-0.0, -12.2, 7.15], [-5.49, -10.09, 7.97], [-0.0, -14.48, 9.07], [-5.49, -12.4, 9.62], [-0.0, -9.25, 10.0], [-5.49, -7.35, 11.98], [-5.49, -11.51, 12.3], [-0.0, -9.43, 12.93], [-5.49, -13.8, 14.09], [-7.32, -11.72, 14.72], [-5.49, -8.57, 15.04], [-5.46, -14.03, 16.98], [-7.18, -10.87, 17.44], [-5.53, -8.66, 17.91], [-7.18, -13.24, 19.09], [-5.39, -11.46, 20.47], [-0.09, -7.92, 20.16], [-4.71, -11.57, 33.42], [-5.64, -14.29, 32.21], [-0.13, -12.49, 32.22], [-2.88, -13.39, 32.32], [-4.71, -11.56, 30.99], [-3.8, -14.3, 29.75], [-5.63, -1.52, 29.76], [-6.54, -13.38, 29.7], [-4.71, -11.56, 28.4], [-5.62, -14.3, 27.16], [-0.14, -12.48, 27.16], [-2.88, -13.38, 27.16], [-4.73, -11.58, 25.87], [-3.8, -14.33, 24.58], [-5.6, -1.53, 24.55], [-6.59, -13.42, 24.62], [-4.79, -11.56, 23.29], [-5.69, -14.13, 22.13], [-0.31, -12.45, 21.98], [-3.02, -13.3, 22.1], [-4.71, -4.27, 33.42], [-5.64, -6.99, 32.21], [-0.13, -5.18, 32.22], [-2.88, -6.09, 32.32], [-4.71, -4.26, 30.99], [-3.8, -6.99, 29.75], [-5.63, -8.82, 29.76], [-6.54, -6.08, 29.7], [-4.71, -4.26, 28.4], [-5.62, -7.0, 27.16], [-0.14, -5.17, 27.16], [-2.88, -6.08, 27.16], [-4.69, -4.25, 25.76], [-3.8, -6.94, 24.65], [-5.67, -8.79, 24.66], [-6.53, -6.06, 24.56], [-4.63, -4.27, 23.07], [-5.44, -6.99, 22.09], [-0.0, -5.33, 21.92], [-2.73, -6.14, 22.06], [-1.05, -0.62, 33.42], [-1.98, -3.33, 32.21], [-3.78, -1.53, 32.22], [-6.54, -2.43, 32.32], [-1.05, -0.6, 30.99], [-0.14, -3.34, 29.75], [-1.97, -5.17, 29.76], [-2.88, -2.43, 29.7], [-1.05, -0.6, 28.4], [-1.96, -3.35, 27.16], [-3.79, -1.52, 27.16], [-6.54, -2.43, 27.16], [-1.07, -0.64, 25.8], [-0.1, -3.37, 24.56], [-1.95, -5.15, 24.53], [-2.88, -2.43, 24.54], [-1.1, -0.54, 23.16], [-1.82, -3.39, 22.06], [-3.77, -1.5, 21.97], [-6.52, -2.41, 22.18], [-1.05, -7.92, 33.42], [-1.98, -10.64, 32.21], [-3.78, -8.84, 32.22], [-6.54, -9.74, 32.32], [-1.05, -7.91, 30.99], [-0.14, -10.65, 29.75], [-1.97, -12.47, 29.76], [-2.88, -9.73, 29.7], [-1.05, -7.91, 28.4], [-1.96, -10.65, 27.16], [-3.79, -8.83, 27.16], [-6.54, -9.73, 27.16], [-1.03, -7.88, 25.82], [-0.12, -10.68, 24.61], [-1.97, -12.51, 24.65], [-2.87, -9.73, 24.8], [-1.04, -7.92, 23.2], [-2.03, -10.62, 22.34], [-3.86, -8.96, 22.42], [-6.58, -9.68, 22.14]], "relaxed_positions_A": [[-5.49, -0.78, 6.9], [-5.49, -4.89, 7.15], [-3.67, -2.78, 7.97], [-5.49, -7.18, 9.07], [-3.66, -5.09, 9.62], [-5.49, -1.94, 10.0], [-3.66, -0.05, 11.98], [-3.66, -4.21, 12.3], [-5.49, -2.12, 12.93], [-3.66, -6.5, 14.09], [-5.49, -4.41, 14.72], [-3.66, -1.27, 15.04], [-3.67, -6.68, 17.03], [-5.42, -3.57, 17.42], [-3.59, -1.41, 17.93], [-5.63, -5.88, 19.14], [-3.92, -4.26, 20.57], [-5.47, -0.92, 19.85], [-1.83, -0.78, 6.9], [-1.83, -4.89, 7.15], [-0.01, -2.78, 7.97], [-1.83, -7.18, 9.07], [-0.01, -5.09, 9.62], [-1.83, -1.94, 10.0], [-7.32, -0.05, 11.98], [-7.32, -4.21, 12.3], [-1.83, -2.12, 12.93], [-7.32, -6.5, 14.09], [-1.83, -4.41, 14.72], [-7.32, -1.27, 15.04], [-0.08, -6.7, 17.04], [-1.93, -3.6, 17.46], [-0.04, -1.49, 17.92], [-1.87, -5.82, 19.24], [-0.07, -3.6, 19.84], [-1.76, -0.57, 20.25], [-3.66, -8.09, 6.9], [-3.66, -12.2, 7.15], [-1.84, -10.09, 7.97], [-3.66, -14.48, 9.07], [-1.84, -12.4, 9.62], [-3.66, -9.25, 10.0], [-1.83, -7.35, 11.98], [-1.83, -11.51, 12.3], [-3.66, -9.43, 12.93], [-1.83, -13.8, 14.09], [-3.66, -11.72, 14.72], [-1.83, -8.57, 15.04], [-1.79, -13.98, 17.05], [-3.73, -10.89, 17.45], [-1.82, -8.8, 18.0], [-3.65, -13.26, 19.17], [-1.75, -11.24, 19.74], [-3.7, -7.89, 19.92], [-0.01, -8.09, 6.9], [-0.0, -12.2, 7.15], [-5.49, -10.09, 7.97], [-0.0, -14.48, 9.07], [-5.49, -12.4, 9.62], [-0.0, -9.25, 10.0], [-5.49, -7.35, 11.98], [-5.49, -11.51, 12.3], [0.0, -9.43, 12.93], [-5.49, -13.8, 14.09], [-7.32, -11.72, 14.72], [-5.49, -8.57, 15.04], [-5.45, -14.01, 17.0], [-7.2, -10.91, 17.49], [-5.53, -8.72, 17.95], [-7.15, -13.29, 19.18], [-5.34, -11.46, 20.53], [-0.09, -7.94, 20.2], [-4.67, -11.58, 33.56], [-5.6, -14.3, 32.36], [-0.08, -12.5, 32.36], [-2.84, -13.4, 32.47], [-4.67, -11.57, 31.14], [-3.76, -14.3, 29.9], [-5.58, -1.52, 29.91], [-6.5, -13.39, 29.85], [-4.67, -11.57, 28.55], [-5.58, -14.31, 27.31], [-0.09, -12.48, 27.31], [-2.84, -13.39, 27.31], [-4.68, -11.57, 25.99], [-3.76, -14.32, 24.72], [-5.57, -1.51, 24.74], [-6.55, -13.37, 24.71], [-4.72, -11.57, 23.39], [-5.64, -14.17, 22.18], [-0.25, -12.47, 22.05], [-2.91, -13.41, 22.3], [-4.67, -4.28, 33.56], [-5.6, -6.99, 32.36], [-0.08, -5.19, 32.36], [-2.84, -6.09, 32.47], [-4.67, -4.26, 31.14], [-3.76, -7.0, 29.9], [-5.58, -8.83, 29.91], [-6.5, -6.09, 29.85], [-4.67, -4.26, 28.55], [-5.58, -7.01, 27.31], [-0.09, -5.18, 27.31], [-2.84, -6.09, 27.31], [-4.66, -4.25, 25.97], [-3.73, -6.99, 24.79], [-5.59, -8.81, 24.76], [-6.48, -6.09, 24.67], [-4.68, -4.29, 23.4], [-5.42, -6.93, 22.08], [0.02, -5.29, 22.0], [-2.7, -6.12, 22.36], [-1.01, -0.62, 33.56], [-1.94, -3.34, 32.36], [-3.74, -1.54, 32.36], [-6.5, -2.44, 32.47], [-1.01, -0.61, 31.14], [-0.1, -3.35, 29.9], [-1.93, -5.18, 29.91], [-2.84, -2.44, 29.85], [-1.01, -0.61, 28.55], [-1.92, -3.35, 27.31], [-3.75, -1.53, 27.31], [-6.5, -2.43, 27.31], [-1.01, -0.62, 25.95], [-0.08, -3.36, 24.76], [-1.89, -5.15, 24.73], [-2.84, -2.42, 24.69], [-1.02, -0.59, 23.33], [-1.81, -3.38, 22.19], [-3.77, -1.57, 22.07], [-6.5, -2.44, 22.41], [-1.01, -7.93, 33.56], [-1.94, -10.65, 32.36], [-3.74, -8.84, 32.36], [-6.5, -9.75, 32.47], [-1.01, -7.92, 31.14], [-0.1, -10.65, 29.9], [-1.93, -12.48, 29.91], [-2.84, -9.74, 29.85], [-1.01, -7.92, 28.55], [-1.92, -10.66, 27.31], [-3.75, -8.83, 27.31], [-6.5, -9.74, 27.31], [-0.99, -7.91, 25.97], [-0.09, -10.68, 24.75], [-1.93, -12.49, 24.77], [-2.81, -9.73, 24.86], [-0.96, -7.89, 23.34], [-2.02, -10.66, 22.39], [-3.81, -8.92, 22.47], [-6.58, -9.69, 22.27]], "largest_force_eV_per_A": 0.051}, "notes_on_the_results": {"warnings": ["NbSb₂ has few states at its Fermi level, which its faces, strain or doping can therefore move, and it's calculated without spin–orbit coupling."]}, "run_times": ["structure search with the learned potential PET-MAD and D3 (152 atoms): 213 s on 16 vCPUs (AMD EPYC).", "r²SCAN+rVV10 relaxation of a slab in our DFT code, 5 runs (72 to 152 atoms): 91 to 3,427 s each on 16 vCPUs (Intel Xeon).", "r²SCAN+rVV10 single point of a slab in our DFT code, 2 runs (152 atoms): 549 to 824 s each on 60 vCPUs (Intel Xeon).", "r²SCAN+rVV10 single point of a slab in our DFT code, 3 runs (72 to 80 atoms): 191 to 422 s each on 16 vCPUs (Intel Xeon)."]}